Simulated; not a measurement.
{"series": "Single impacts of Ar on bare W(110), after adding 14.2 O per nm², along the normal, aimed at a point 0.1 Å from the highest W atom", "what_changes": "the impact's energy", "about": "These values are gathered from the members' own records, and the series may have further members that aren't given here. A pair of members is compared in the methods that have both. The methods disagree on it if two put it in opposite orders, each by more than any stated margin, and it's otherwise too close to tell if one is within that margin. Signs are counted likewise. A percentage is null where the mean size is within the margin. Agreement between methods doesn't show that they're right.", "quantities": [{"quantity": "the share of its energy that the projectile takes away, in %", "methods_and_checks": ["Each value is from one trajectory of a neutral atom into a slab at rest, by Born–Oppenheimer dynamics in VASP in the functional that is named. It hasn't been checked against measurements. The periodic cells are small, which can change what leaves and the damage. Such cells were tested against much larger ones with Ar, on a learned potential. Where either cell lost an atom off its top, both lost as many in about 70%. The counts of broken bonds differed by 28% of their mean. Bonds are judged by distance."], "members": [{"member": "15 eV", "note": "In r²SCAN: The Ar is reflected, and keeps 4.72 eV (31.4% of its energy). Nothing else leaves within 400 fs. No bond is left broken or new.", "r²SCAN": 31.4}, {"member": "25 eV", "note": "In r²SCAN: The Ar is reflected, and keeps 8.38 eV (33.5% of its energy). Nothing else leaves within 336 fs. No bond is left broken or new.", "r²SCAN": 33.5}]}, {"quantity": "the projectile's greatest depth beneath the host's highest atom, in Å", "methods_and_checks": ["Each value is from one trajectory of a neutral atom into a slab at rest, by Born–Oppenheimer dynamics in VASP in the functional that is named. It hasn't been checked against measurements."], "members": [{"member": "15 eV", "r²SCAN": -1.8}, {"member": "25 eV", "r²SCAN": -1.6}]}, {"quantity": "the greatest kinetic energy of any of the slab's atoms, in eV", "methods_and_checks": ["Each value is from one trajectory of a neutral atom into a slab at rest, by Born–Oppenheimer dynamics in VASP in the functional that is named. It hasn't been checked against measurements."], "members": [{"member": "15 eV", "r²SCAN": 2.14}, {"member": "25 eV", "r²SCAN": 5.94}]}, {"quantity": "the potential energy at the step with the greatest force on the projectile, in eV", "methods_and_checks": ["Single points in VASP on structures from one r²SCAN trajectory for each member, counted from the slab at rest and the projectile far away. All the methods share those structures, and what an impact leaves is partly chance, so their agreement doesn't make a jump between members a trend. No such energy has been checked against a measurement."], "members": [{"member": "15 eV", "r²SCAN": 11.83, "r²SCAN+rVV10": 11.57, "PBEsol": 11.05, "RPBE": 12.88}, {"member": "25 eV", "r²SCAN": 19.07, "r²SCAN+rVV10": 18.82, "PBEsol": 18.04, "RPBE": 20.15}], "agreement": {"margin": 0.2, "all methods": {"on_each_member's_sign": {"agree": 2, "disagree": 0}, "on_each_pair's_order": {"agree": 1, "disagree": 0}}, "r²SCAN+rVV10 against r²SCAN": {"on_each_member's_sign": {"agree": 2, "disagree": 0}, "on_each_pair's_order": {"agree": 1, "disagree": 0}, "mean_difference": -0.255, "mean_absolute_difference_as_percent_of_the_mean_size": 1.7, "mean_absolute_difference_in_changes_between_members_as_percent_of_their_mean_size": 0.1}, "PBEsol against r²SCAN": {"on_each_member's_sign": {"agree": 2, "disagree": 0}, "on_each_pair's_order": {"agree": 1, "disagree": 0}, "mean_difference": -0.905, "mean_absolute_difference_as_percent_of_the_mean_size": 5.9, "mean_absolute_difference_in_changes_between_members_as_percent_of_their_mean_size": 3.5}, "RPBE against r²SCAN": {"on_each_member's_sign": {"agree": 2, "disagree": 0}, "on_each_pair's_order": {"agree": 1, "disagree": 0}, "mean_difference": 1.06, "mean_absolute_difference_as_percent_of_the_mean_size": 6.9, "mean_absolute_difference_in_changes_between_members_as_percent_of_their_mean_size": 0.4}}}]}